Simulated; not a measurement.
{"material": "amorphous Ge₂₉As₂₄Se₃₄.₈S₁₂.₂", "family": "chalcogenide glasses", "design": {"Ge": 29, "As": 24, "Sb": 0, "Si": 0, "Ga": 0, "chalcogens": {"Se": 74, "S": 26}}, "nominal_atomic_percent": {"Ge": 29, "As": 24, "Se": 34.78, "S": 12.22}, "method": "A learned potential (a NEP fitted to r²SCAN-D3) cooled 16 melts of about 400 atoms from 1400 K at 0.5 K/ps in LAMMPS. The melts were cooled under 0.1 GPa, which was then released. The densities and neighbours are the potential's, at 300 K, over the 16 that stayed amorphous. The mean coordination counts an atom's neighbours, which lie within 1.18 times the sum of the covalent radii. The neighbours are counted in the same way. The rest are means over small cells, which the potential quenched faster. r²SCAN-D3 in the DFT code relaxed the atoms without spin, in a cell whose volume the potential had set, and HSE06 was run on the result. A gap lies between a cell's highest filled and lowest empty levels at Γ. The gap without tail states leaves about four orbitals per hundred atoms out of each band. The formation energy is from the elements' crystals, with no correction. The quench is many orders of magnitude faster than any real melt's, and the glass has no hydrogen or pores, so a deposited film may be denser or lighter. This composition may crystallise or unmix when it is really melted. In tests r²SCAN-D3 lowered the potential's resting cells by 20 to 75 meV/atom, so the potential's structures are approximate.", "check_against_measurements": {"summary": "This method's density was compared with 44 bulk chalcogenide glasses. It was 5% low on average and 12% low at worst, and a change between any two was off by 4.4% (root mean square). Between like glasses of one series it did no better than keeping the volume of an atom constant. The error follows the composition, for a reason that is unchecked. Ge–As–Se glasses with at most 25% Ge and at least 60% Se were 6 to 10% too light and GeS₂ 12%, while selenides with 33 to 40% Ge were within 2%, glasses with Ga within about 3%, and tellurides 0 to 5% too light. The number density is the same quantity over the known mean mass, so it has the same errors. No deposited film was compared, and nor was any gap, formation energy or coordination number.", "properties": {"density": {"bar": "met", "least_change_taken_as_resolved": "13%"}, "number density": {"bar": "met", "least_change_taken_as_resolved": "13%"}}}, "density_g_per_cm3": {"mean": 4.162, "standard_error": 0.011}, "atoms_per_nm3": {"mean": 35.593, "standard_error": 0.092}, "mean_coordination": {"mean": 2.827, "standard_error": 0.003}, "formation_energy_ev_per_atom": {"mean": -0.102, "standard_error": 0.004}, "r2scan_gap_ev": {"mean": 0.805, "standard_error": 0.088}, "r2scan_gap_without_tail_states_ev": {"mean": 1.518, "standard_error": 0.051}, "hse06_gap_ev": {"mean": 1.146, "standard_error": 0.106}, "hse06_gap_without_tail_states_ev": {"mean": 1.97, "standard_error": 0.059}, "each_glass_density_g_per_cm3": [4.127, 4.199, 4.224, 4.169, 4.132, 4.185, 4.18, 4.172, 4.158, 4.151, 4.202, 4.111, 4.063, 4.136, 4.227, 4.161], "neighbours": {"As": {"As": {"number": 1.507, "distance_angstrom": 2.509}, "Ge": {"number": 0.862, "distance_angstrom": 2.498}, "S": {"number": 0.102, "distance_angstrom": 2.284}, "Se": {"number": 0.581, "distance_angstrom": 2.433}}, "Ge": {"As": {"number": 0.713, "distance_angstrom": 2.498}, "Ge": {"number": 0.283, "distance_angstrom": 2.537}, "S": {"number": 0.784, "distance_angstrom": 2.278}, "Se": {"number": 2.046, "distance_angstrom": 2.421}}, "S": {"As": {"number": 0.201, "distance_angstrom": 2.284}, "Ge": {"number": 1.86, "distance_angstrom": 2.278}}, "Se": {"As": {"number": 0.401, "distance_angstrom": 2.433}, "Ge": {"number": 1.706, "distance_angstrom": 2.421}, "Se": {"number": 0.001, "distance_angstrom": 2.409}}}, "small_cells": {"asked": 6, "relaxed": 6, "with_hse06": 6, "whose_relaxation_ended_early": 0, "with_crystalline_order": 0}, "run_times": ["a learned potential's quench at 0.5 K/ps in LAMMPS, 4 melts to a run, 4 runs (400 atoms): 6,341 to 9,045 s each on 4 vCPUs (AMD EPYC).", "a learned potential's quench of 6 small cells in LAMMPS (83 atoms): 241 s on 4 vCPUs (AMD EPYC).", "r²SCAN-D3 relaxation, 6 runs (78 to 83 atoms): 117 to 665 s each on 16 vCPUs (AMD EPYC, Intel Xeon).", "r²SCAN-D3 single point, 6 runs (78 to 83 atoms): 10 to 26 s each on 16 vCPUs (AMD EPYC, Intel Xeon).", "HSE06 single point, 6 runs (78 to 83 atoms): 27 to 89 s each on 16 vCPUs (AMD EPYC, Intel Xeon)."]}